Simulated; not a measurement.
{"formula": "K3Li2F7", "space_group": "P2/m", "property": "plasma frequency and Fermi velocity", "method": {"name": "r²SCAN", "program": "The DFT code and BoltzTraP2 26.3.1", "known_error": "In our tests on 28 metals, its plasma frequencies missed the measured ones by 13% in the median and were mostly too high, most of all in the magnets Fe and FeSn, at 1.7 and 2.6 times the measured."}, "notes": ["BoltzTraP2 interpolated the bands from 932 irreducible k-points. The sums over the Fermi surface are at 300 K, without spin–orbit coupling. The plasma frequency is Drude's, unscreened. All electrons are taken to have one mean free path λ, which isn't calculated. Correlations that make electrons heavier are left out.", "These are the figures of the magnetic order that is given, and can change much with that order.", "The remaining notes are on the crystal's structure and ground state.", "r²SCAN can give a metal moments that are too large, or that the real one lacks, and can choose the wrong order."], "caution": "Some of these results are doubtful; see the notes after them.", "structure": {"cell": {"a": 3.9, "b": 3.698, "c": 11.464, "beta": 97.54}, "sites": [["K", "1a", 0, 0, 0], ["K", "2m", 0.147, 0, 0.3607], ["Li", "2n", 0.437, 0.5, 0.8387], ["F", "1e", 0.5, 0.5, 0], ["F", "2m", 0.4181, 0, 0.7954], ["F", "2n", 0.0755, 0.5, 0.1955], ["F", "2n", 0.3451, 0.5, 0.5606]], "relaxed_in": "r²SCAN", "starting_structure": "a calculated one from the Alexandria database"}, "values": {"plasma_frequency_eV": 1.32, "rms_fermi_velocity_1e5_m_per_s": 1.52, "resistivity_times_mean_free_path_1e-16_ohm_m2": 48.9, "lowest_plasma_frequency_eV": 0.02, "highest_plasma_frequency_eV": 1.64, "resistivity_times_mean_free_path_along_best_axis_1e-16_ohm_m2": 32.1, "resistivity_times_mean_free_path_along_worst_axis_1e-16_ohm_m2": null, "spin_polarisation_of_current_percent": -100}, "ground_state": {"method": "r²SCAN", "program": "dft", "energy_above_hull_meV_per_atom": 41, "magnetic_order": "ferromagnetic", "kind_of_order_is_decided_in_this_method": false}, "notes_on_the_results": {"notes": ["The plasma frequency is 1.64 eV along a, 1.58 along b and 0.02 normal to the ab plane, with a root mean square of 1.32.", "The resistivity times λ is 32.1 × 10⁻¹⁶ Ω m² along a, 33.1 along b and over 100000 normal to the ab plane, with a harmonic mean of 48.9. A product of over 999 isn't given as a value, since it is only rough, and the k-mesh's noise can make it far too low.", "The mean plasma frequency is 0.01 eV for the majority spin and 1.32 eV for the minority spin, which add in squares. In these sums the two spins have 0.00 and 0.39 states per eV and atom. With one relaxation time, the current's spin polarisation is 100%, in favour of the minority spin.", "A plasma frequency under 0.2 eV may be mostly the k-mesh's noise.", "The remaining notes are on the crystal's structure and ground state.", "The crystal's relaxation began in space group Cmmm with 12 atoms in the primitive cell, and didn't keep that symmetry.", "Started from a learned potential's guess instead, DFT relaxes the crystal into another form, with space group C2/m and 13.89 Å³ per atom, which is 7 meV per atom lower, and which the energy above the hull doesn't count.", "The magnetic order is undecided, since an order that lay near or below parallel spins in rougher runs has no final run on this structure.", "The ground state's Fermi level lies about 0.4 eV below a gap of about 0.8 eV, with 1 hole between them for every 12 atoms. The crystal's carriers and moments are those of holes in its anions' p bands. A functional without exact exchange spreads such holes too far, and so can a hybrid on the same symmetric structure. A real crystal would probably trap them, on single anions or in bonds between two, and not be a magnetic metal."]}, "run_times": {"this_property": ["r²SCAN single point with band energies, 6 runs (12 atoms, 600 k-points, spin-polarised): from 20 s (bands at 466 k-points) to 55 s (bands at 126 k-points) on 16 vCPUs, summing to 4.2 min.", "BoltzTraP2, band interpolation and Boltzmann transport, 3 runs (12 atoms, 8 bands): from 3 s (126 irreducible k-points) to 8 s (932 irreducible k-points) on 4 vCPUs (AMD EPYC), summing to 14 s.", "Together these used 68 vCPU-minutes."]}}